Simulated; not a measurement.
{"formula": "CdGa2O4", "space_group": "Fd-3m", "property": "refractive index and optical absorption", "method": {"name": "r²SCAN by independent particles, moved to HSE06's gap, without excitons, local fields, phonons or spin–orbit coupling", "program": "dft", "known_error": "In our tests on 54 crystals with direct gaps over 1.2 eV, it missed the refractive index measured below the gap by 3% on average, while Abbe numbers were about a quarter too high, and absorption near the edge was often only half the measured."}, "notes": ["The onsets share the error of HSE06's gap. In our tests on 31 oxides and halides of Zn, Cd, Ga, In, Ge, Sn or Sb, HSE06's gap was nearly always narrower than the measured one, by 0.55 eV on average.", "The remaining notes are on the crystal's structure and ground state.", "The gap of an oxide of Zn, Cd, In or tetravalent Sn in r²SCAN is often half the real one."], "caution": "The crystal's structure or ground state is in some doubt; see the notes after the results.", "values": {"refractive_index_at_long_wavelengths": 1.94, "electronic_permittivity": 3.77, "refractive_index_at_589_nm": 1.99, "abbe_number": 26, "onset_of_direct_absorption_at_1_per_μm_eV": 3.51, "onset_above_band_gap_eV": 0.1, "onset_of_direct_absorption_at_10_per_μm_eV": 4.26, "direct_absorption_at_589_nm_per_μm": 0, "efficiency_of_an_ideal_solar_cell_0.5_μm_thick_by_direct_absorption_percent": 1.2}, "structure": {"origin_choice": 2, "cell": {"a": 8.613}, "sites": [["Cd", "8a", 0.125, 0.125, 0.125], ["Ga", "16d", 0.5, 0.5, 0.5], ["O", "32e", 0.2681, 0.2681, 0.2681]], "relaxed_in": "r²SCAN", "starting_structure": "a calculated one from the Materials Project"}, "ground_state": {"method": "r²SCAN", "program": "dft", "energy_above_hull_meV_per_atom": 0, "magnetic_order": "none"}, "notes_on_the_results": {"notes": ["Every transition is moved up by 1.04 eV, which makes the least direct gap 3.50 eV, as in HSE06. The band gap in HSE06 is 3.40 eV, and without phonons nothing is absorbed between the two.", "The transition across r²SCAN's least direct gap, at Γ, is allowed: its Kane energy 2|p|²/m is 7.50 eV, as a mean over polarisations. That is summed over the 3 transitions within about 0.03 eV of the lowest.", "Up to 10 eV, the mean ε₂, smoothed by 0.1 eV, has peaks of 2.4 at 7.7 eV and 2.4 at 8.1 eV.", "The remaining notes are on the crystal's structure and ground state.", "Learned potentials relaxed some other structures of this formula and put them higher, and DFT didn't calculate them, so one may still be lower."]}, "run_times": {"this_property": ["HSE06 single point with band energies (14 atoms, 4×4×4 k-mesh, bands at 1 k-point): 24 s on 16 vCPUs (Intel Xeon).", "r²SCAN single point with independent-particle optics (14 atoms, 5×5×5 k-mesh, 108 bands, k·p interpolation between the k-points): 32 s on 4 vCPUs (AMD EPYC).", "r²SCAN single point with independent-particle optics (14 atoms, 5×5×5 k-mesh, 1 k-point for the optics, 20 empty bands): 8 s on 4 vCPUs (AMD EPYC).", "Together these used 9.1 vCPU-minutes."]}}